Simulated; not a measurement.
{"formula": "CsAgMoCl6", "space_group": "P312", "property": "magnetic ground state among collinear orders", "method": {"name": "r²SCAN+U+rVV10 (U = 2.7 eV on Mo)", "program": "dft", "known_error": "On oxides and halides with a U in our tests, it told rightly whether a magnet has a net moment or is an antiferromagnet in 158 of 184, missed measured ordered moments by 0.3 μB on average, and gave an order to 10 of 11 that really have none. Its competing phases and elements may have used any of our builds. Put on one zero, their energies agreed within 0.13 meV per atom in nine of ten, but about one magnetic run in fifty ended in another state."}, "notes": ["The moments are spins alone, and a site's is that within a sphere whose radius is about 0.4 of its atom's shortest bond. That holds only a third to three quarters of a 4d or 5d ion's spin."], "caution": "Some of these results are doubtful; see the notes after them.", "structure": {"cell": {"a": 6.689, "c": 7.595}, "sites": [["Cs", "1a", 0, 0, 0], ["Ag", "1d", "1/3", "2/3", 0.5], ["Mo", "1f", "2/3", "1/3", 0.5], ["Cl", "6l", 0.3792, 0.0354, 0.6839]], "relaxed_in": "r²SCAN+U+rVV10 (U = 2.7 eV on Mo)", "starting_structure": "a calculated one from the Alexandria database"}, "values": {"magnetic_order": "ferromagnetic", "kind_of_order_is_decided_in_this_method": false, "net_moment_μB_per_formula_unit": 2.0, "magnetisation_T": 0.079, "site_moments_μB": {"Ag": -0.04, "Mo": 1.54}, "list_of_orders": [{"order": "parallel spins", "energy_meV_per_magnetic_atom": 0}, {"order": "spins opposed in none of the Mo–Mo pairs at 6.69 Å and all at 7.60 Å", "energy_meV_per_magnetic_atom": 0.0}, {"order": "spins opposed in 2/3 of the Mo–Mo pairs at 6.69 Å and none at 7.60 Å", "energy_meV_per_magnetic_atom": 2.1}, {"order": "spins opposed in 2/3 of the Mo–Mo pairs at 6.69 Å and all at 7.60 Å", "energy_meV_per_magnetic_atom": 2.1}]}, "ground_state": {"method": "r²SCAN+U+rVV10", "program": "dft", "energy_above_hull_meV_per_atom": 92}, "notes_on_the_results": {"notes": ["By their coarse meshes of k-points, the list's energies can be several meV off.", "The magnetic order is undecided, since the lowest states are too close to rank with confidence. One of them has opposed spins and no net moment, and the values are for another.", "This is the lowest state found from five collinear starts. The list's distances and energies, per Mo, are from rougher runs with fewer k-points, on the structure relaxed from parallel spins. With the full k-points, and relaxed only where that promised a gain, the best other state lies within 0.1 meV per Mo of it. In the rougher runs, an opposed order at +2.1 meV per Mo has a gap in r²SCAN+U+rVV10 that is 0.27 eV wider than parallel spins'. The list leaves out the state without moments, which lies at +1762.", "The electrons with a U may settle in several states, and this is the lowest that a search found in this cell.", "The gap in r²SCAN+U+rVV10 may be too narrow, but a U on Mo or W can also open a gap in a crystal that is really a metal."]}}